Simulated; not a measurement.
{"formula": "CrF3", "space_group": "R-3c", "property": "band gap", "method": {"name": "HSE06, without phonons or spin–orbit coupling", "program": "dft", "known_error": "In our tests on 44 magnetic insulators of 3d metals, HSE06 missed the measured gap, mostly an edge of absorption, by 0.7 eV on average, and was usually too wide."}, "notes": ["Excitations within a partly filled d shell can absorb light far below this gap.", "Coordinates of k are in the reciprocal axes of the conventional cell.", "The remaining notes are on the crystal's structure and ground state.", "r²SCAN+U can choose the wrong magnetic order, or give one to a crystal that really has none."], "caution": "The crystal's structure or ground state is in some doubt; see the notes after the results.", "structure": {"cell": {"a": 4.918, "c": 13.295}, "sites": [["Cr", "6b", 0, 0, 0], ["F", "18e", 0.3688, 0, 0.25]], "relaxed_in": "r²SCAN+U (U = 1 eV on Cr)", "starting_structure": "a measured one from the Crystallography Open Database"}, "values": {"band_gap_eV": 5.31, "gap_type": "direct", "valence_top_at": "zone-boundary point k = (0, 0.5, 1)", "conduction_bottom_at": "zone-boundary point k = (0, 0.5, 1)", "least_direct_gap_eV": 5.31, "sizes_of_the_largest_moments_within_atomic_spheres_μB": {"Cr": 2.43}}, "measured": ["Measured: ordered moment 3 μB (rhombohedral VF3 type, for Cr, neutron diffraction)."], "ground_state": {"method": "r²SCAN+U", "program": "dft", "energy_above_hull_meV_per_atom": 0, "band_gap_eV": 3.56, "magnetic_order": "antiferromagnetic"}, "notes_on_the_results": {"notes": ["The remaining notes are on the crystal's structure and ground state.", "In rougher runs, whose k-points may differ, another magnetic order has nearly the lowest one's energy, and a gap in r²SCAN+U that is about 0.5 eV narrower."]}, "run_times": {"this_property": ["HSE06 single point with band energies (8 atoms, 4×4×4 k-mesh, bands at 1 k-point, spin-polarised): 38 s on 16 vCPUs (AMD EPYC)."]}}